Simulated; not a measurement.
{"formula": "CaY2Te3", "space_group": "P-3m1", "property": "band gap", "method": {"name": "HSE06, without phonons or spin–orbit coupling, but for the values that name the coupling", "program": "dft", "known_error": "In our tests HSE06 closed several narrow gaps, of up to 0.3 eV, and an optical one of 0.75 eV. A zero can also be false where the real crystal has a lower symmetry."}, "notes": ["The calculation keeps the crystal's symmetry, so it could miss a gap that needs orbitals or charges to order, or atoms to pair."], "structure": {"cell": {"a": 4.392, "c": 10.695}, "sites": [["Ca", "1a", 0, 0, 0], ["Y", "2d", "1/3", "2/3", 0.3454], ["Te", "1b", 0, 0, 0.5], ["Te", "2d", "1/3", "2/3", 0.8274]], "relaxed_in": "r²SCAN+rVV10", "starting_structure": "a calculated one from the Open Quantum Materials Database"}, "values": {"band_gap_eV": 0.0, "band_gap_with_spin_orbit_eV": 0.0}, "ground_state": {"method": "r²SCAN+rVV10", "program": "dft", "energy_above_hull_meV_per_atom": 19, "band_gap_eV": 0.0, "band_gap_with_spin_orbit_eV": 0.0, "magnetic_order": "none"}, "notes_on_the_results": {"notes": ["When HSE06 is made self-consistent with spin–orbit coupling, there is still no gap."]}, "run_times": {"this_property": ["HSE06 single point with band energies (6 atoms, 72 k-points, bands at 4 k-points): 27 s on 16 vCPUs (AMD EPYC).", "r²SCAN+SOC single point with band energies (6 atoms, 144 k-points, with a search for the band edges over many further k-points): 13 s on 16 vCPUs (AMD EPYC).", "HSE06+SOC single point with band energies (6 atoms, 72 k-points, bands at 1 k-point): 1.8 min on 16 vCPUs (AMD EPYC).", "r²SCAN single point, 2 runs (6 atoms): 6 s (81 k-points) and 12 s (605 k-points) on 4 vCPUs (AMD EPYC).", "r²SCAN single point with band energies (6 atoms, 243 k-points, bands at 139 k-points): 15 s on 4 vCPUs (AMD EPYC).", "Together these used 41 vCPU-minutes."]}}